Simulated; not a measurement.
{"formula": "Ba3YNb2O9", "space_group": "P-3m1", "property": "relaxed structure and formation energy", "method": {"name": "r²SCAN", "program": "dft", "known_error": "On oxides and halides in our tests, it missed measured formation enthalpies by 0.07 eV per atom and volumes by 1% on average. Its competing phases and elements may have used any of our builds. Put on one zero, their energies agreed within 0.13 meV per atom in nine of ten, but about one magnetic run in fifty ended in another state."}, "notes": ["A learned potential took the relaxation's first steps, and DFT finished it. No distortion of lower symmetry was looked for, except any that an order of spins or orbitals brings, so the crystal may be unstable against one.", "The hull is built from a list of measured and predicted phases of these elements, in the same method. Most of those were relaxed by a learned potential and then loosely by DFT, which in a few left the potential's cell as it was.", "In our tests the cohesive energies of 22 transition metals missed by 0.4 eV per atom on average, and a compound carries its elements' errors in proportion.", "The states at the Fermi level are averaged over about 0.1 eV.", "A label such as Ba1 counts that element's sites, in the structure's order.", "The formation energy is relative to bcc Ba, hcp Y (ferromagnetic in r²SCAN, unlike the real metal; the moments lower that metal by about 40 meV per Y atom), bcc Nb and O₂ molecules.", "Our list of phases has no other structure of this formula, so none was compared.", "Without a U, r²SCAN can turn an insulating oxide or halide with moments into a metal.", "r²SCAN can give a metal moments that are too large, or that the real one lacks, and can choose the wrong order."], "caution": "Some of these results are doubtful; see the notes after them.", "structure": {"cell": {"a": 5.917, "c": 7.263}, "sites": [["Ba", "1a", 0, 0, 0], ["Ba", "2d", "1/3", "2/3", 0.3304], ["Y", "1b", 0, 0, 0.5], ["Nb", "2d", "1/3", "2/3", 0.8366], ["O", "3e", 0.5, 0, 0], ["O", "6i", 0.1752, 0.8248, 0.6813]], "relaxed_in": "r²SCAN", "before_relaxation": {"source": "a calculated one from the Alexandria database", "space_group": "P-3m1", "cell": {"a": 5.992, "c": 7.354}, "sites": [["Ba", "1a", 0, 0, 0], ["Ba", "2d", "1/3", "2/3", 0.3292], ["Y", "1b", 0, 0, 0.5], ["Nb", "2d", "1/3", "2/3", 0.836], ["O", "3e", 0.5, 0, 0], ["O", "6i", 0.1747, 0.8253, 0.6805]]}}, "values": {"formation_energy_eV_per_atom": -3.289, "energy_above_hull_meV_per_atom": 13, "cohesive_energy_eV_per_atom": 6.53, "band_gap_eV": 0.0, "states_at_fermi_level_per_eV_per_atom": 0.17, "unenhanced_sommerfeld_coefficient_mJ_per_K2_per_mol_of_atoms": 0.41, "density_g_per_cm3": 6.26, "volume_Å3_per_atom": 14.68, "magnetic_order": "antiferromagnetic", "kind_of_order_is_decided_in_this_method": false, "net_moment_μB_per_formula_unit": 0.0, "dimensions_of_bonding": 3, "is_polar": false, "nearest_neighbours_Å": {"Nb–O": 1.97, "Y–O": 2.23, "Ba–O": 2.93}, "neighbours": {"Ba1": "12 O (6 at 2.93 and 6 at 2.96 Å) [BaO₁₂ cuboctahedron]", "Ba2": "12 O (3 at 2.95, 6 at 2.96 and 3 at 3.02 Å) [BaO₁₂ cuboctahedron]", "Y": "6 O at 2.23 Å [YO₆ octahedron]", "Nb": "6 O (3 at 1.97 and 3 at 2.08 Å) [NbO₆ octahedron]", "O1": "2 Nb at 2.08 Å (180° apart) and 4 Ba (2 at 2.95 and 2 at 2.96 Å)", "O2": "1 Nb at 1.97 Å, 1 Y at 2.23 Å and 4 Ba (1 at 2.93, 2 at 2.96 and 1 at 3.02 Å)"}, "shortest_distances_of_other_pairs_Å": {"Ba–Nb": 3.59, "Ba–Y": 3.63}, "lowest_mixture_of_other_formulas": [{"formula": "Ba2YNbO6", "space_group": "R-3", "share_of_atoms": 0.667, "formation_energy_eV_per_atom": -3.396, "structure_is_by_analogy": true}, {"formula": "BaNbO3", "space_group": "Pm-3m", "share_of_atoms": 0.333, "formation_energy_eV_per_atom": -3.116, "structure_is_from": "the Materials Project"}], "energy_above_that_mixture_meV_per_atom": 13}, "notes_on_the_results": {"notes": ["Through its 12 O, Ba1 shares faces with 6 Ba, 2 Y and 6 Nb, and corners with 12 Ba. Through its 12 O, Ba2 shares faces with 6 Ba, 3 Y and 5 Nb, and corners with 12 Ba. Through its 6 O, Y shares faces with 8 Ba, and corners with 6 Nb. Through its 6 O, Nb shares faces with 8 Ba, and corners with 3 Y and 3 Nb (Nb–O–Nb 180°).", "The magnetic order is undecided, since the lowest states are too close to rank with confidence.", "Its Fermi level lies about 0.4 eV above a gap of about 3.1 eV, with 2 electrons between them for every 30 atoms."]}, "run_times": {"relaxation_and_ground_state": ["The learned potential PET-MAD, first guess at the structure, which DFT may not use (15 atoms): 14 s on 4 vCPUs (AMD EPYC).", "r²SCAN single point, 4 runs (15 atoms): from 9 s (144 k-points, light settings) to 31 s (144 k-points, spin-polarised, light settings) on 4 vCPUs (AMD EPYC), summing to 66 s.", "r²SCAN single point, 11 runs: from 9 s (15 atoms, 486 k-points) to 37 s (30 atoms, 72 k-points, spin-polarised, light settings) on 16 vCPUs (AMD EPYC), summing to 3.8 min.", "r²SCAN relaxation (15 atoms, 240 k-points, 5 steps): 9 s on 16 vCPUs (AMD EPYC).", "r²SCAN single point with band energies (30 atoms, 243 k-points, bands at 99 k-points, spin-polarised): 77 s on 16 vCPUs (AMD EPYC).", "Together these used 89 vCPU-minutes."]}}